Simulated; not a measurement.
{"formula": "Hf4NbSn3", "space_group": "I4/mcm", "property": "plasma frequency and Fermi velocity", "method": {"name": "r²SCAN", "program": "The DFT code and BoltzTraP2 26.3.1", "known_error": "In our tests on 28 metals, its plasma frequencies missed the measured ones by 13% in the median and were mostly too high, most of all in the magnets Fe and FeSn, at 1.7 and 2.6 times the measured."}, "notes": ["BoltzTraP2 interpolated the bands from 430 irreducible k-points. The sums over the Fermi surface are at 300 K, without spin–orbit coupling. The plasma frequency is Drude's, unscreened. All electrons are taken to have one mean free path λ, which isn't calculated. Correlations that make electrons heavier are left out."], "structure": {"cell": {"a": 11.036, "c": 5.564}, "sites": [["Hf", "16k", 0.077, 0.2253, 0], ["Nb", "4b", 0, 0.5, 0.25], ["Sn", "4a", 0, 0, 0.25], ["Sn", "8h", 0.1627, 0.6627, 0]], "relaxed_in": "r²SCAN", "starting_structure": "a calculated one from the Alexandria database"}, "values": {"plasma_frequency_eV": 2.5, "rms_fermi_velocity_1e5_m_per_s": 2.72, "resistivity_times_mean_free_path_1e-16_ohm_m2": 23.5, "lowest_plasma_frequency_eV": 1.92, "highest_plasma_frequency_eV": 3.38, "resistivity_times_mean_free_path_along_best_axis_1e-16_ohm_m2": 14.2, "resistivity_times_mean_free_path_along_worst_axis_1e-16_ohm_m2": 34.9}, "ground_state": {"method": "r²SCAN", "program": "dft", "energy_above_hull_meV_per_atom": 12, "magnetic_order": "none"}, "notes_on_the_results": {"notes": ["The plasma frequency is 1.92 eV in the ab plane and 3.38 along c, with a root mean square of 2.50. On their own k-mesh, these sums have 0.69 states per eV and atom at the Fermi level.", "The resistivity times λ is 34.9 × 10⁻¹⁶ Ω m² in the ab plane and 14.2 along c, with a harmonic mean of 23.5."]}, "run_times": {"this_property": ["r²SCAN single point with band energies, 7 runs (16 atoms, 160 k-points): from 25 s (bands at 42 k-points) to 2.9 min (bands at 320 k-points) on 16 vCPUs (Intel Xeon), summing to 9.7 min.", "BoltzTraP2, band interpolation and Boltzmann transport, 4 runs (16 atoms, 9 bands): from 3 s (42 irreducible k-points) to 5 s (430 irreducible k-points) on 4 vCPUs (AMD EPYC), summing to 16 s.", "Together these used 2.6 vCPU-hours."]}}